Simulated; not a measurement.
{"formula": "Ag5BiO4", "space_group": "P2_1/c", "property": "relaxed structure and formation energy", "method": {"name": "r²SCAN", "program": "dft", "known_error": "On oxides and halides in our tests, it missed measured formation enthalpies by 0.07 eV per atom and volumes by 1% on average. Its competing phases and elements may have used one too. Put on one zero, their energies agreed within 0.13 meV per atom in nine of ten, but about one magnetic run in fifty ended in another state."}, "notes": ["The values with spin–orbit coupling rest on a further run, with no atom moved. All the others leave it out. In our tests on four compounds of Pb, formation energies lay 0.12 eV per atom below measured enthalpies on average without the coupling, and 0.03 below with it.", "The hull is built from a list of measured and predicted phases of these elements, in the same method. Most of those were relaxed by a learned potential and then loosely by DFT, which in a few left the potential's cell as it was.", "In our tests the cohesive energies of 22 transition metals missed by 0.4 eV per atom on average, and a compound carries its elements' errors in proportion.", "Without spin–orbit coupling, which lowers free atoms of Tl, Pb, Bi and Po, the cohesive energy is too high.", "A label such as Ag1 counts that element's sites, in the structure's order.", "The formation energy is relative to fcc Ag, rhombohedral Bi and O₂ molecules.", "Our list of phases has no other structure of this formula, so none was compared.", "r²SCAN puts Cu's and Ag's filled d levels too high, so such a compound's gap is typically 0.8 to 1.5 eV too narrow, and can close."], "values": {"formation_energy_eV_per_atom": -0.448, "energy_above_hull_meV_per_atom": 0, "cohesive_energy_eV_per_atom": 3.25, "band_gap_eV": 1.81, "gap_is_direct": false, "least_direct_gap_eV": 1.93, "density_g_per_cm3": 8.19, "volume_Å3_per_atom": 16.48, "magnetic_order": "none", "formation_energy_with_spin_orbit_eV_per_atom": -0.403, "band_gap_with_spin_orbit_eV": 1.76, "least_direct_gap_with_spin_orbit_eV": 1.79, "dimensions_of_bonding": 3, "is_polar": false, "nearest_neighbours_Å": {"Ag–O": 2.07, "Bi–O": 2.16}, "neighbours": {"Ag1, Ag4 and Ag6": "2 O at 2.07 to 2.16 Å (177 to 180° apart) and 6 Ag at 2.91 to 3.26 Å", "Ag2": "2 O at 2.10 Å (180° apart) and 4 Ag (2 at 2.91 and 2 at 3.02 Å)", "Ag3": "3 O (1 at 2.17, 1 at 2.19 and 1 at 2.59 Å, the nearest two 163° apart) and 1 Ag at 3.07 Å [AgO₃, flat, with angles of 85, 112 and 163°]", "Ag5": "2 O at 2.12 and 2.19 Å (177° apart) and 7 Ag at 2.97 to 3.26 Å", "Bi": "5 O at 2.16 to 2.45 Å", "O1": "1 Bi at 2.16 Å and 3 Ag (1 at 2.16 and 2 at 2.19 Å)", "O2": "3 Ag (2 at 2.09 and 1 at 2.17 Å) and 1 Bi at 2.33 Å", "O3": "2 Ag at 2.07 and 2.09 Å and 2 Bi at 2.28 and 2.45 Å", "O4": "3 Ag (1 at 2.10, 1 at 2.12 and 1 at 2.59 Å) and 1 Bi at 2.18 Å"}, "shortest_distances_of_other_pairs_Å": {"Ag–Bi": 3.34, "Bi–Bi": 3.78}, "lowest_mixture_of_other_formulas": [{"formula": "Ag3BiO3", "space_group": "I4_1", "share_of_atoms": 0.509, "formation_energy_eV_per_atom": -0.565, "structure_is_from": "the Materials Project"}, {"formula": "Ag25Bi3O18", "space_group": "P-3", "share_of_atoms": 0.418, "formation_energy_eV_per_atom": -0.352, "structure_is_from": "the Materials Project"}, {"formula": "Ag3O", "space_group": "P-31m", "share_of_atoms": 0.073, "formation_energy_eV_per_atom": -0.128, "structure_is_from": "the Materials Project"}], "energy_above_that_mixture_meV_per_atom": -4}, "measured": ["Measured at an unlisted temperature: a = 5.855 Å, b = 8.984 Å, c = 13.626 Å and β = 113.95° (Bortz and Jansen, Zeitschrift für anorganische und allgemeine Chemie, 1993; COD 1509910). The relaxed volume is 0.6% larger. In the measured cell, the relaxed fractional coordinates put every atom within 0.12 Å of its measured place.", "Measured: volume 16.38 Å³/atom (diffraction)."], "structure": {"cell": {"a": 5.902, "b": 8.885, "c": 13.746, "beta": 113.9}, "sites": [["Ag", "2a", 0, 0, 0], ["Ag", "2d", 0.5, 0, 0.5], ["Ag", "4e", 0.1121, 0.1409, 0.6472], ["Ag", "4e", 0.1156, 0.2305, 0.3751], ["Ag", "4e", 0.209, 0.5085, 0.7451], ["Ag", "4e", 0.3743, 0.7278, 0.1224], ["Bi", "4e", 0.4161, 0.6202, 0.3769], ["O", "4e", 0.0535, 0.6339, 0.3795], ["O", "4e", 0.1952, 0.593, 0.1943], ["O", "4e", 0.4314, 0.1377, 0.9422], ["O", "4e", 0.4667, 0.6379, 0.8704]], "relaxed_in": "r²SCAN", "before_relaxation": {"source": "a measured one from the Crystallography Open Database", "space_group": "P2_1/c", "cell": {"a": 5.855, "b": 8.984, "c": 13.626, "beta": 113.95}, "sites": [["Ag", "2a", 0, 0, 0], ["Ag", "2d", 0.5, 0, 0.5], ["Ag", "4e", 0.1161, 0.1393, 0.6394], ["Ag", "4e", 0.1163, 0.2301, 0.3762], ["Ag", "4e", 0.2101, 0.5063, 0.7442], ["Ag", "4e", 0.3747, 0.73, 0.1231], ["Bi", "4e", 0.4116, 0.6218, 0.3766], ["O", "4e", 0.0515, 0.638, 0.3804], ["O", "4e", 0.1936, 0.591, 0.1927], ["O", "4e", 0.4269, 0.1372, 0.9392], ["O", "4e", 0.4608, 0.6437, 0.8702]]}}, "notes_on_the_results": {"notes": ["DFT reaches this structure both by itself and after a learned potential has taken the relaxation's first steps. No distortion of lower symmetry was looked for, except any that an order of spins or orbitals brings, so the crystal may be unstable against one.", "Through their 2 O, Ag1, Ag2 and Ag5 each share corners with 4 Ag (Ag–O–Ag 90 to 116°) and 2 Bi. Through its 3 O, Ag3 shares corners with 6 Ag (Ag–O–Ag 106 to 120°) and 3 Bi. Through their 2 O, Ag4 and Ag6 each share corners with 3 Ag (Ag–O–Ag 88 to 120°) and 3 Bi. Through its 5 O, Bi shares an edge with 1 Bi, and corners with 13 Ag.", "The relaxed crystal is itself among the listed phases, one from the Materials Project, and the Materials Project or the COD lists a sample in its space group.", "No moments survive from a start with parallel spins.", "The band gap is indirect, from the zone-boundary point k = (0.5, 0.5, −0.5) to a point near k = (0.07, 0, −0.46). The least direct gap lies at a point near k = (0.05, 0, −0.33). Here k is in the reciprocal axes of the conventional cell."]}, "run_times": {"relaxation_and_ground_state": ["The learned potential PET-MAD, first guess at the structure, which DFT may not use (40 atoms): 15 s on 4 vCPUs (Intel Xeon).", "r²SCAN single point, 3 runs (40 atoms): from 20 s (16 k-points, spin-polarised) to 35 s (60 k-points) on 16 vCPUs (AMD EPYC), summing to 80 s.", "r²SCAN single point (40 atoms, 12 k-points): 29 s on 4 vCPUs (AMD EPYC).", "r²SCAN relaxation, 2 runs (40 atoms, 6 steps): 22 s (12 k-points) and 34 s (16 k-points) on 16 vCPUs (AMD EPYC).", "r²SCAN single point with band energies, 3 runs (40 atoms, 16 k-points): from 26 s (bands at 35 k-points) to 59 s (bands at 91 k-points) on 16 vCPUs (AMD EPYC), summing to 2.2 min.", "r²SCAN+SOC single point with band energies (40 atoms, 12 k-points, bands at 13 k-points): 81 s on 16 vCPUs (AMD EPYC).", "Together these used 97 vCPU-minutes."]}}